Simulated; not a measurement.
{"formula": "InSI", "space_group": "P2_1/c", "property": "band gap", "method": {"name": "HSE06, without phonons or spin–orbit coupling, but for the values that name the coupling", "program": "our DFT code", "known_error": "In our tests on 150 semiconductors to which it gave 1 to 4 eV, HSE06 missed the measured gap by 0.3 eV on average, and was up to about 1 eV too narrow in ionic ones."}, "notes": ["The change that spin–orbit coupling makes to the gap is from HSE06 made self-consistent with it.", "In our tests on 16 gaps under 4 eV, HSE06 with the coupling was 0.2 eV narrower than measured on average, and it can be 1 eV narrower in an ionic crystal."], "values": {"band_gap_eV": 2.9, "gap_type": "direct", "valence_top_at": "Γ", "conduction_bottom_at": "Γ", "least_direct_gap_eV": 2.9, "band_gap_with_spin_orbit_eV": 2.64, "least_direct_gap_with_spin_orbit_eV": 2.64}, "structure": {"cell": {"a": 7.727, "b": 7.28, "c": 7.476, "beta": 114.25}, "sites": [["In", "4e", 0.0756, 0.1686, 0.3688], ["S", "4e", 0.1357, 0.6671, 0.9322], ["I", "4e", 0.3564, 0.1253, 0.146]], "relaxed_in": "r²SCAN+rVV10", "starting_structure": "a calculated one, made by putting other elements into a structure from the Materials Project or the Crystallography Open Database and relaxing it with the learned potential PET-OMat"}, "ground_state": {"method": "r²SCAN+rVV10", "program": "our DFT code", "energy_above_hull_meV_per_atom": 25, "band_gap_eV": 2.38, "band_gap_with_spin_orbit_eV": 2.15, "magnetic_order": "none"}, "repeats": [{"of": "relaxation and ground state", "report": ["VASP relaxed InSI again in r²SCAN+rVV10, from our DFT code's structure but with its own starting spins, with VASP's own PAW files and energies of the elements. Our DFT code's values are in brackets.", "It has space group P2_1/c, with a = 7.753 Å (7.727 Å), b = 7.282 Å (7.280 Å), c = 7.486 Å (7.476 Å), β = 114.38° (114.25°), and no atom shifted by more than 0.010 Å within the cell.", "Formation energy: −0.677 eV per atom (−0.678).", "Volume: 32.08 Å³ per atom (31.95).", "Gap in HSE06: 2.89 eV (2.90).", "Gap in r²SCAN+rVV10: 2.36 eV (2.38).", "For the gap, VASP ran HSE06 on a coarse k-mesh. Its gap is corrected by the change in our DFT code's from that mesh to the ground state's, which is −0.01 eV."], "run_times": {"this_calculation": ["The learned potential PET-OMat, finite-difference Hessian to precondition DFT's relaxation, 2 runs (12 atoms): 8 s each on 4 vCPUs (AMD EPYC).", "Our DFT code, HSE06 single point with band energies (12 atoms, 6 k-points, bands at 1 k-point): 5 s on 16 vCPUs (AMD EPYC)."]}}], "run_times": {"this_property": ["Our DFT code, HSE06 single point with band energies (12 atoms, 24 k-points, bands at 4 k-points): 23 s on 16 vCPUs (Intel Xeon).", "Our DFT code, HSE06 single point (12 atoms, 12 k-points): 7 s on 16 vCPUs (Intel Xeon).", "Our DFT code, HSE06+SOC single point (12 atoms, 12 k-points): 76 s on 16 vCPUs (Intel Xeon).", "Together these used 28 vCPU-minutes."]}}